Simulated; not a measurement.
{"formula": "CuPdSe4", "space_group": "C2/m", "property": "Bader charges", "method": {"name": "r²SCAN, with Bader's analysis of the density", "program": "our DFT code", "known_error": "In our tests on over 100 crystals, our DFT code's and VASP's mean charges of an element differed by 0.01 e in the median, and by about 0.3 e at most, in perchlorates, where our DFT code's match a calculation with all the electrons."}, "notes": ["A Bader charge is not an oxidation state: in a salt it's usually smaller, and in an alloy it also counts how the atoms share the space.", "Our own script averages the atoms' charges, and gives any maximum of the density on a bond between two like atoms of a non-metal or metalloid to those atoms.", "Electrons between the atoms, as in an electride, count as an atom's unless the density has a maximum there."], "structure": {"cell": {"a": 11.442, "b": 3.726, "c": 6.491, "beta": 122.15}, "sites": [["Cu", "2a", 0, 0, 0], ["Pd", "2d", 0, 0.5, 0.5], ["Se", "4i", 0.1251, 0, 0.4328], ["Se", "4i", 0.355, 0, 0.0436]], "relaxed_in": "r²SCAN", "starting_structure": "a calculated one from the Alexandria database"}, "values": {"mean_charges_e": {"Cu": 0.49, "Pd": 0.28, "Se": -0.19}, "mean_basin_volumes_Å3": {"Cu": 12.0, "Pd": 15.7, "Se": 22.4}}, "ground_state": {"method": "r²SCAN", "program": "our DFT code", "energy_above_hull_meV_per_atom": 68, "magnetic_order": "none"}, "notes_on_the_results": {"notes": ["The remaining notes are on the crystal's structure and ground state.", "Another structure of this formula, one from Alexandria in space group P2/c, lies 18 meV per atom below the crystal."]}, "run_times": {"this_property": ["Our DFT code, r²SCAN single point with Bader charges (6 atoms, 864 k-points): 37 s on 4 vCPUs (AMD EPYC)."]}}